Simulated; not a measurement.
{"formula": "Ti3Zn", "space_group": "Pm-3n", "property": "a calculation that gave no result", "of": {"calculation": "the spins' linear response", "settings": {"transition": "Néel", "functional": "r2SCAN"}}, "method": {"name": "the spins' linear response, for the crystal as relaxed in r²SCAN", "program": "dft"}, "caution": "The crystal's structure or ground state is in some doubt; see the notes after the results.", "structure": {"cell": {"a": 5.036}, "sites": [["Ti", "6c", 0.25, 0, 0.5], ["Zn", "2a", 0, 0, 0]], "relaxed_in": "r²SCAN", "starting_structure": "a calculated one from the Open Quantum Materials Database"}, "ground_state": {"method": "r²SCAN", "program": "dft", "energy_above_hull_meV_per_atom": 10, "magnetic_order": "antiferromagnetic", "kind_of_order_is_decided_in_this_method": false}, "notes_on_the_results": {"notes": ["The calculation in r²SCAN gave no ordering temperature. The response couldn't be completed, as happens where a moment dies on the finer mesh or the state is unstable, so there are no values.", "The remaining notes are on the crystal's structure and ground state.", "The magnetic order is undecided, since the lowest states are too close to rank with confidence. DFT often gives a metal weak moments that the real one lacks, so this one's may not be real."]}, "run_times": {"this_calculation": ["r²SCAN single point (16 atoms, 54 k-points, spin-polarised, light settings): 17 s on 4 vCPUs (AMD EPYC).", "r²SCAN single point with exchange couplings, stopped by an error (16 atoms, 432 k-points, spin-polarised): 73 min on 16 vCPUs (AMD EPYC).", "Together these used 20 vCPU-hours."]}}